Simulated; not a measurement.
{"formula": "Zr4AlC3", "space_group": "P6_3/mmc", "property": "Bader charges", "method": {"name": "r²SCAN, with Bader's analysis of the density", "program": "our DFT code", "known_error": "In our tests on over 100 crystals, our DFT code's and VASP's mean charges of an element differed by 0.01 e in the median, and by about 0.3 e at most, in perchlorates, where our DFT code's match a calculation with all the electrons."}, "notes": ["Sites are numbered by element in the order of the structure's list, and are given only where an element's atoms differ by 0.05 e or more.", "A Bader charge is not an oxidation state: in a salt it's usually smaller, and in an alloy it also counts how the atoms share the space.", "Our own script averages the atoms' charges, and gives any maximum of the density on a bond between two like atoms of a non-metal or metalloid to those atoms.", "Electrons between the atoms, as in an electride, count as an atom's unless the density has a maximum there."], "structure": {"cell": {"a": 3.341, "c": 25.3}, "sites": [["Zr", "4e", 0, 0, 0.1562], ["Zr", "4f", "1/3", "2/3", 0.0519], ["Al", "2c", "1/3", "2/3", 0.25], ["C", "2a", 0, 0, 0], ["C", "4f", "1/3", "2/3", 0.61]], "relaxed_in": "r²SCAN", "starting_structure": "a calculated one, made by putting other elements into a structure from the Materials Project or the Crystallography Open Database and relaxing it with the learned potential PET-OMat"}, "values": {"mean_charges_e": {"Zr": 1.8, "Al": -0.95, "C": -2.08}, "charges_of_unlike_sites_e": {"Zr1": 1.65, "Zr2": 1.95}, "mean_basin_volumes_Å3": {"Zr": 13.0, "Al": 26.3, "C": 14.7}}, "ground_state": {"method": "r²SCAN", "program": "our DFT code", "energy_above_hull_meV_per_atom": 16, "magnetic_order": "none"}, "run_times": {"this_property": ["Our DFT code, r²SCAN single point with Bader charges (16 atoms, 450 k-points): 31 s on 4 vCPUs (AMD EPYC)."]}}